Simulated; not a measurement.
{"formula": "La2ZnTiO6", "space_group": "P2_1/c", "property": "point defect", "of": {"defect": "F on O's site", "site": ["O", "4e", 0.3433, 0.2192, 0.0446]}, "method": {"name": "r²SCAN supercell at one k-point, searched from several starting structures in PBEsol, corrected for its size, and set against HSE06's band edges", "program": "VASP 6.6.1, with our DFT code for the band edges and the permittivity, and pydefect 0.10.1 for the correction", "known_error": "Twenty donors' levels were 0.15 eV from measured ones on average, but the seven deeper than 0.1 eV were 0.4 off and the worst 1.4; formation energies were 0.5 eV off for Schottky and Frenkel pairs, nearly all in halides, and a like calculation of neutral oxygen vacancies was 0.8 eV off."}, "notes": ["Charges from +1 to −1 were calculated, in a supercell of 80 atoms whose images lie 11.1 Å apart. There, at one mean-value k-point, away from Γ, VASP relaxed twelve defect structures with PBEsol, and then, with r²SCAN, the best at each charge that the defect held. A relaxation stops, often at its first step in the second functional, once it is predicted to gain under 4 meV more in the first or 8 meV in the second, and that gain is counted. One that runs out of steps may have up to 50 meV left. The size correction (after Kumagai and Oba) uses a static permittivity of 37 to 40 by axis. Of three sites it is on the one that is lowest at a charge of +1, by 0.04 and 0.07 eV in PBEsol. Its other charges were started only there, and on another site its levels may differ.", "Only the nearest neighbours are listed, so longer bonds may be left out. In such a compound of Ti, HSE06's gap may be too wide as well as too narrow, and the levels' depths err with it. The edges' error also passes into the formation energies of charged states, and of those with a shallow or localised carrier.", "The remaining notes are on the crystal's structure and ground state.", "In a wide-gap oxide of Ti, V, Nb, Ta, Mo or W, the gap in r²SCAN is typically 0 to 15% below the measured edge of absorption, by our tests."], "caution": "Some of these results are doubtful; see the notes after them.", "values": {"host_band_gap_eV": 4.69, "stable_charges": [1, 0], "further_charges_may_be_stable": true, "transition_levels": [{"charges": "+1/0", "above_valence_band_eV": 3.89, "below_conduction_band_eV": 0.8, "kind": "electron localised at the defect"}], "formation_energy_with_fermi_level_at_valence_band_top_eV": {"+1": -2.27, "0": 1.62}, "formation_energy_with_fermi_level_in_mid_gap_eV": 0.07, "growth_for_these_energies": {"favours_the_defect": "most", "chemical_potentials_from_elements_at_0_K_eV": {"F": -4.68, "O": -3.27}, "in_equilibrium_with": ["elemental Zn", "solid ZnO from the Materials Project", "solid LaOF from the Materials Project", "solid La₂Ti₂O₇ from the Materials Project"]}, "unpaired_electrons": {"+1": 0, "0": 1}, "capture_of_a_carrier": {"charge_before": 0, "captures": "hole", "zero_phonon_line_eV": 3.89, "relaxation_energy_eV": 0.88, "mean_phonon_energy_meV": 69, "huang_rhys_factor": 12.8, "classical_barrier_to_nonradiative_capture_eV": 2.58, "emission_peak_if_radiative_eV": 3.01, "emission_width_at_300_K_eV": 0.62}}, "structure": {"cell": {"a": 5.568, "b": 5.629, "c": 9.651, "beta": 125.17}, "sites": [["La", "4e", 0.2572, 0.0387, 0.7492], ["Zn", "2a", 0, 0, 0], ["Ti", "2d", 0.5, 0, 0.5], ["O", "4e", 0.1773, 0.0205, 0.2588], ["O", "4e", 0.2628, 0.7023, 0.0421], ["O", "4e", 0.3433, 0.2192, 0.0446]], "relaxed_in": "r²SCAN", "starting_structure": "a measured one from the Crystallography Open Database"}, "ground_state": {"method": "r²SCAN", "program": "our DFT code", "energy_above_hull_meV_per_atom": 0, "magnetic_order": "none"}, "notes_on_the_results": {"notes": ["Aligned by the mean electrostatic potential, HSE06's valence-band top lies 0.79 eV below r²SCAN's, and its conduction-band bottom 0.55 eV above r²SCAN's, whose gap is 3.35 eV with the supercell's settings. Unless it is said below, a deep level stays put while those edges move, so its depth changes by that edge's shift.", "At the level (+1/0) the electron is localised on a single Ti (one with 1 F and 5 O neighbours). Its energy is taken from the orbital that it fills, in the distorted cell with that orbital empty, since r²SCAN would spread it out, and moves with the conduction-band bottom from r²SCAN to HSE06. It isn't known whether the defect can turn negative, since no starting structure put a second electron into the first one's distortion.", "At a charge of +1, it has 1 Ti at 2.18 Å, 1 Zn at 2.22 Å and 3 La at 2.50 to 2.82 Å, where O had 1 Ti at 1.97 Å, 1 Zn at 2.10 Å and 3 La at 2.43 to 2.80 Å. At a charge of 0 the defect has the localised electron. 80% of its orbital is on one Ti. The Ti's 5 bonds to O, of 1.84 to 1.95 Å, lengthen by between 0.05 and 0.12 Å, and its bond to F, of 2.18 Å, shortens by 0.05 Å.", "At a charge of 0 the defect can capture a hole from the valence-band top, which frees 3.89 eV. The atoms then move, by 2.2 amu^½ Å in mass-weighted distance, and give 0.88 eV to phonons, so the emission peaks at 3.01 eV. Of that relaxation, 0.31 eV is the correction for the cell's size, mostly for the ions' polarisation beyond it. The motion and its forces are only those within the cell. By the forces that set off that motion, the phonons' mean energy is 69 meV, and so the Huang–Rhys factor is 13. That makes the band 0.58 eV wide at half its height in the cold, and 0.62 eV at 300 K. The two states' parabolas cross 2.6 eV up, which is the classical barrier to capture without light. Any error in HSE06's gap passes into these energies. Stiff modes rule the phonons' mean energy, so the Huang–Rhys factor is a lower bound. The hole is taken from its band's edge, though by this method it first traps itself in this crystal, by 0.32 eV, which would lower the zero-phonon line by as much. In our tests in GaN, this method's emission peaks were 0.15 to 0.9 eV too low.", "At a charge of −1 the extra electrons spread widely from each of the search's usual starting structures that settled in PBEsol, whose conduction band lies too low. A DX centre isn't ruled out.", "By this method an electron also traps itself in the perfect crystal, by 0.64 eV, so no more than the rest of its depth binds it to the defect.", "F₂ and O₂ are taken as no richer than at 1000 K and 1 bar, and all else is at 0 K. With the Fermi level less than 2.27 eV above the valence-band top its energy is below zero, so it would form until it had pushed the Fermi level back."]}, "run_times": {"this_property": ["Our DFT code, r²SCAN single point (20 atoms, 36 k-points): 17 s on 4 vCPUs (AMD EPYC).", "Our DFT code, HSE06 single point with band energies (20 atoms, 24 k-points, bands at 5 k-points): 2.1 min on 16 vCPUs (AMD EPYC).", "Our DFT code, r²SCAN single point with band energies (20 atoms, 72 k-points, bands at 4 k-points): 25 s on 4 vCPUs (AMD EPYC).", "Our DFT code, r²SCAN DFPT Γ-point phonons, permittivity and Born charges with their ground state (20 atoms, 36 k-points, further k-points of its own for the field's response): 48 s on 16 vCPUs (AMD EPYC).", "pydefect, finite-size charge corrections, 14 runs: 2 to 4 s each on 4 vCPUs (Intel Xeon), summing to 33 s.", "Its runs, timed or not, include those on the perfect crystal, and any on an element, but not those behind its hull of competing phases."]}}